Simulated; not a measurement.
{"title": "A matched pair for the selective deposition of Al₂O₃: AlMe₂(OiPr), with no inhibitor, on oxidised Ru and on SiO₂", "precursor": "AlMe₂(OiPr) [isopropoxodimethylaluminium]", "series": ["Selective deposition: AlMe₂(OiPr) [isopropoxodimethylaluminium], with no inhibitor, on two surfaces. The first is each member in turn, and the second is amorphous SiO₂ with 4.1 OH per nm²", "Selective deposition: each precursor, with no inhibitor, on two surfaces. The first is a disordered RuO₂ layer on Ru(0001), with 3.8 OH per nm² (a model of ruthenium's native oxide), and the second is amorphous SiO₂ with 4.1 OH per nm²"], "method": "Plane-wave PAW DFT, on periodic slabs. Learned potentials quenched any glass and proposed the poses and paths, and r²SCAN+rVV10 refined the lowest, so it gives the structures, bond lengths and charges. The other functionals' energies are single points on those structures, with hybrids only where the slab has a gap. A lower pose or path may exist, and only a few sorts of first reaction were searched.", "known_errors": "Such calculations failed our test of whether they predict a measured selectivity. A kinetic rule, which we fixed beforehand, turned their energies into a call of growth on one surface, on the other, or with no selectivity. It was right for 22 of 50 published cases (44%), where always saying “no selectivity” is right for 25. Of the 25 selective cases it got 6 and had 3 backwards, and it called 9 of the other 25 selective. Where all the functionals agreed it was right for 19 of 38. On 24 further cases it got 11, as does that same guess. This tests the slabs, the energies and that rule together, and says nothing of any one energy's accuracy. The simpler comparisons of rates that are given here weren't tested themselves, and neither they nor the methods' agreement should be read as a forecast of whether or where a film grows. Each surface is one small, ideal patch, which is taken to stay as it is. A rate is that of the most reactive site that was found, however scarce, so a face with few such sites can seem as reactive as one with many. Steps, grain boundaries, dirt, later reactions, the precursor's decomposition in the gas and the growth of nuclei are left out, so a ratio of first steps' rates isn't a film's selectivity. This method's transition states missed our check against measurements: r²SCAN+rVV10 put 18 of 19, mostly of small molecules on silicon and metals, lower against the gas than experiments do, and was off by 0.38 eV on average (76% of their mean size, or 3.7 decades in a rate at 250 °C), and rev-vdW-DF2 by 0.30 eV (59%). A second check judged r²SCAN+rVV10's mean errors by pass marks that we fixed beforehand. Its measurements are mostly of small molecules, and its desorptions mostly of weakly bound ones, near 200 K. The 55 free-energy barriers to desorption from metals were 22% off, mostly too high, which passes, but is no better than guessing one value for all (rev-vdW-DF2 was 30% off, mostly too low, and misses). Without Au and Ag r²SCAN+rVV10's error is 32%, which would miss. The 31 on bare oxides and graphite were 18% off, which passes (rev-vdW-DF2 was 29% off, and misses). The 20 prefactors of desorption were 1.5 decades off, mostly too high, which only just passes, but is no better than guessing one value for all. The 16 free-energy barriers to a first reaction on metals were 26% off, mostly too low, which misses (rev-vdW-DF2 was 26% off, mostly too low, and misses). The 14 free-energy barriers to a layer's decomposition on metals were 51% off, mostly too high, which misses, and is no better than guessing one value for all (rev-vdW-DF2 was 50% off, and misses). The worst was four times too high, in a perfect layer that left its fragments no free site, and 3 more layers gave no value. The 10 chances that a precursor reacts at a collision were 4.2 decades off, too high in 8, which misses, and is no better than guessing one value for all (rev-vdW-DF2 was 4.0 decades off, too high in 8, and misses). About half of those references are our estimates from the dose that saturates a face, whereas the calculation is for its best site. The 12 chances that H₂ or CH₄ reacts at a collision with a metal were 1.6 decades off, too high in 12, which passes (rev-vdW-DF2 was 1.0 decades off, too high in 10, and passes). The 43 full layers' densities were 27% off, which misses. On metals the outcome was right for 42 of 43 molecules that react on heating, and 18 of 27 that leave whole, which misses. Another 5 of its slowest cases hadn't ended. No rate was checked for a precursor of Mo, Ru or Hf, on a native oxide, or for any precursor on a layer. The SiO₂ slab isn't in its lowest form. The values here count from the slab as it was prepared, unless they say otherwise.", "definitions": "Energies are electronic ones, in eV, with no zero-point term. A binding energy, a top and a reaction energy count from the surface and the molecule apart, and are negative where they lie lower. A reaction's top is its highest saddle, or what stands in for one, and its products may lie higher still. Its barrier is that top above the whole molecule's bound state, as it's given. No barrier was searched between that state and the gas or a path's start, so the desorption barrier is taken as the binding's size. A reaction's values are those of the site where its path was followed, and its product may lie lower at another. A table of the fastest reaction's rates takes each method's own fastest at each temperature. A star marks what is bound to the surface, and ·H a molecule or ligand that has taken up a hydrogen.", "rates": {"about": "Rates are by transition-state theory, from each named method's energies on r²SCAN+rVV10's structures, with a value for each temperature. The spread is the range of the methods' logarithms. rev-vdW-DF2 and optB88-vdW are close kin, so their agreement shows little. Gases are ideal, with their translation, rigid rotation, symmetry number and spin. Calculated vibrations are r²SCAN+rVV10's harmonic ones, of the whole molecule and of the surface's light atoms that it engages. A small imaginary one counts as real, and any under 50 cm⁻¹ is raised to that. Estimated vibrations come from a rule of ours, which turns a gas's rigid motions into soft vibrations and is fitted to calculated ones, so their prefactors are only typical ones. On 919 calculated states, most of them outside that fit, it misses the free energy's thermal part by 12% on average (about 13-fold in a rate at 280 °C), and by far more with bulky ligands, so it's shifted to match a like calculated state where there is one. Every site is taken to cover 0.2 nm², to match the calculated one, to ignore its neighbours and to trap each molecule that strikes it while it's empty. Desorption follows from that by detailed balance. “At once” marks a constant over kT/h, about 10¹³ s⁻¹, where this theory fails and no spread is given. A reaction's rate is how fast an unreacted site is converted for good, if that were its only reaction. A product can fall back until its by-product leaves, or until a further step uses it up, which is assumed to take a second. Only the time that a site spends unreacted is counted, so a rate can exceed that step's. A reaction with no barrier, whose product lies below the bound molecule, is taken straight from the gas, with no wait as that molecule, so its rate is an upper limit. The rate includes the wait for a molecule, so it can't exceed the collisions, and methods that all reach that limit may still differ on the barrier. Tunnelling, other conformers and a weakly bound molecule's free gliding are left out, so the spread isn't the whole error. These are single steps on an ideal face, and not rates of growth.", "celsius": [150, 250, 350], "pressures_Pa": {"precursor": 10}}, "surfaces": {"oxidised Ru": {"is": "a disordered RuO₂ layer on Ru(0001), with 3.8 OH per nm² (a model of ruthenium's native oxide)", "note": "This is one patch of 1.6 nm², whose sites differ from each other and from other patches', and it has many forms of much the same energy. Its thickness and oxygen content were set, and not calculated. In r²SCAN+rVV10 some of its Ru have weak moments, which weren't checked against a measurement.", "its_form_here": "These are the values of another form of the surface, 0.18 eV below the prepared one in r²SCAN+rVV10, to which it relaxed once a molecule was taken off.", "work_function_eV": {"r²SCAN+rVV10": 5.56}}, "SiO₂": {"is": "amorphous SiO₂ with 4.1 OH per nm²", "note": "This is one patch of 1.5 nm² of one glass, whose sites differ from each other and from other patches'. It has strained small rings, and hollows about 5 Å deep.", "its_form_here": "These are the values of another form of the surface, 0.02 eV below the prepared one in r²SCAN+rVV10, to which it relaxed once a molecule was taken off.", "slab's_band_edges_from_the_vacuum_eV": {"r²SCAN+rVV10": {"highest_filled": -7.92, "lowest_empty": -1.73}, "HSE06-D3(BJ)": {"highest_filled": -8.86, "lowest_empty": -1.55}}}}, "precursor_on_the_clean_surfaces": {"oxidised Ru": {"cell": "1.57 nm², 132 atoms before the gas, 1×1 k-points and 540 eV", "doubts": ["Some of these results are doubtful; see the notes after them."], "whole_molecule": {"held_by": "1 bond between its Al and the face's O, 1 bond between its C and the face's Ru and 1 hydrogen bond between its O and the face's H", "shortest_distances_Å": {"its Al to the face's O": 1.76, "its C to the face's Ru": 2.1, "its O to the face's H": 1.92}, "its_most_stretched_bond": "Al–C, by 23%", "bader_charge_of_the_bound_molecule_e": 0.7, "binding_energy_eV": {"r²SCAN+rVV10": -2.98, "rev-vdW-DF2": -2.7, "optB88-vdW": -2.9, "spread": "0.28 eV (9%)"}, "vibrations": "calculated", "desorption": {"log10_prefactor_per_second_at_250_C": 21.0, "log10_rate_constant_per_second": {"r²SCAN+rVV10": [-13.2, -6.6, -2.2], "rev-vdW-DF2": [-9.8, -3.9, 0.1], "optB88-vdW": [-12.2, -5.8, -1.5], "spread": [3.4, 2.7, 2.3]}}}, "fastest_reaction_by_r²SCAN+rVV10_at_250_C": {"equation": "AlMe₂(OiPr) → AlMe(OiPr)* + Me*", "doubts": ["Some of these results are doubtful; see the notes after them."], "sort": "scission of its Al–Me bond", "lengths_at_its_top_Å": {"Al–C, parting": 2.96}, "bader_charge_of_the_gas's_atoms_at_its_end_e": 0.93, "barrier_eV": {"r²SCAN+rVV10": 0.13, "rev-vdW-DF2": 0.1, "optB88-vdW": 0.08, "spread": "0.05 eV (38%)"}, "reaction_energy_eV": {"r²SCAN+rVV10": -3.38, "rev-vdW-DF2": -3.11, "optB88-vdW": -3.34, "spread": "0.27 eV (8%)"}, "vibrations": "calculated", "log10_prefactor_per_second_at_250_C": 13.0, "notes_on_the_results": {"doubts": ["By r²SCAN+rVV10 at 250 °C its product mostly falls back, so its rate rests on the assumed further step, and would be higher if that is quicker.", "One of its bonds parts where no saddle was located, so its saddle is that of another stage."]}}, "log10_rate_of_the_fastest_reaction_per_site_per_second": {"r²SCAN+rVV10": [4.2, 3.7, 3.2], "rev-vdW-DF2": [4.3, 3.8, 3.3], "optB88-vdW": [4.3, 4.0, 3.6], "spread": [0.1, 0.3, 0.4]}, "other_reactions": [{"equation": "AlMe₂(OiPr) → C₅H₁₂AlO* + H*, by C–H scission", "r²SCAN+rVV10": {"reaction_energy_eV": -2.6}}], "notes_on_the_results": {"doubts": ["With the bound molecule taken off, the surface relaxed to a form 0.18 eV below the prepared one, and its binding counts from that.", "The bound molecule has a bond far longer than in the gas (Al–C, by 23%), so it's only loosely called whole.", "The search for poses also met a reacted state (AlMe₂(OiPr) → AlC₄H₁₀O* + CH₃*) at about -3.7 eV in r²SCAN+rVV10, below the bound molecule and every product on the surface that is given. No path to it is given, so the molecule may be held more firmly than these values and rates suggest."]}}, "SiO₂": {"cell": "1.45 nm², 101 atoms before the gas, 1×1 k-points and 540 eV", "whole_molecule": {"held_by": "1 bond between its Al and the face's O and 1 hydrogen bond between its O and the face's H", "shortest_distances_Å": {"its Al to the face's O": 1.99, "its O to the face's H": 1.37}, "its_most_stretched_bond": "Al–O, by 5%", "bader_charge_of_the_bound_molecule_e": 0.12, "binding_energy_eV": {"r²SCAN+rVV10": -1.82, "rev-vdW-DF2": -1.62, "optB88-vdW": -1.93, "HSE06-D3(BJ)": -1.81, "ωB97M-V": -1.75, "spread": "0.31 eV (17%)"}, "vibrations": "calculated", "desorption": {"log10_prefactor_per_second_at_250_C": 20.6, "log10_rate_constant_per_second": {"r²SCAN+rVV10": [-0.5, 3.6, 6.3], "rev-vdW-DF2": [2.0, 5.5, 7.9], "optB88-vdW": [-1.8, 2.5, 5.4], "HSE06-D3(BJ)": [-0.4, 3.6, 6.3], "ωB97M-V": [0.4, 4.2, 6.9], "spread": [3.8, 3.0, 2.5]}}}, "fastest_reaction_by_r²SCAN+rVV10_at_250_C": {"equation": "O–H* + AlMe₂(OiPr) → O–AlMe₂* + iPrOH", "doubts": ["Some of these results are doubtful; see the notes after them."], "sort": "exchange of its OiPr with the face's O–H", "reaction_energy_with_the_by_product_in_the_gas_eV": {"r²SCAN+rVV10": -1.16, "rev-vdW-DF2": -0.99, "optB88-vdW": -1.08, "HSE06-D3(BJ)": -1.17, "ωB97M-V": -1.14, "spread": "0.18 eV (16%)"}, "desorption_barrier_of_the_by_product_eV": {"r²SCAN+rVV10": 0.92, "rev-vdW-DF2": 0.85, "optB88-vdW": 0.93, "HSE06-D3(BJ)": 0.87, "ωB97M-V": 0.87, "spread": "0.08 eV (9%)"}, "vibrations": "calculated", "notes_on_the_results": {"doubts": ["No barrier was found on the path to its product, so its rate is an upper limit."]}}, "log10_rate_of_the_fastest_reaction_per_site_per_second": {"r²SCAN+rVV10": [4.4, 4.3, 4.3], "rev-vdW-DF2": [4.4, 4.3, 4.3], "optB88-vdW": [4.4, 4.3, 4.3], "HSE06-D3(BJ)": [4.4, 4.3, 4.3], "ωB97M-V": [4.4, 4.3, 4.3], "spread": [0.0, 0.0, 0.0]}, "other_reactions": [{"equation": "O–H* + AlMe₂(OiPr) → O–AlMe(OiPr)* + CH₄", "r²SCAN+rVV10": {"reaction_energy_with_the_by_product_in_the_gas_eV": -3.22}}, {"equation": "AlMe₂(OiPr) → AlC₄H₁₀O* + CH₃*", "r²SCAN+rVV10": {"reaction_energy_eV": -2.13}}]}}, "comparison": {"about": "These are calculated steps on ideal slabs, and no forecast of whether or where a film grows, even where the methods agree. A rule that we built on such steps called 22 of 50 published cases of selective deposition rightly (44%), where always saying “no selectivity” gets 25. What follows comes from the same states as the rates above. The precursor's uptake is how often an empty site gains it for at least a second. Where the bound molecule stays that long, every collision is assumed to count, less any that a calculated saddle before that state turns back. Otherwise it's the collisions times the chance of its likeliest reaction that leaves its central atom there. It has a range where a product can fall back or carry that atom off, or where the whole molecule, if it ignored its neighbours, would fill most sites but leaves within a second, as the further step that uses that state up takes a second or no time. Where r²SCAN+rVV10 has a by-product leave within that second, its calculated exit is the further step, and gives no range.", "log10_of_the_precursor's_uptake_on_oxidised Ru_over_that_on_SiO₂": {"r²SCAN+rVV10": [0.0, 0.0, 0.0], "rev-vdW-DF2": [0.0, 0.0, 0.0], "optB88-vdW": [0.0, 0.0, 0.0], "spread": [0.0, 0.0, 0.0]}, "at_250_C": "By r²SCAN+rVV10, on oxidised Ru the precursor binds by 3.0 eV and stays, and is assumed to be taken up at every collision, which is an upper limit, as any barrier on its way in is left out. On oxidised Ru its bound state already has a bond far longer than in the gas, and so is partly reacted. On SiO₂ the precursor is taken up by reacting (O–H* + AlMe₂(OiPr) → O–AlMe₂* + iPrOH), at about 10^4 s⁻¹. On SiO₂ DFT didn't search for a barrier on the way to that path's start, so the rate may be too high. Its calculated uptake is within tenfold on the two by all 3 methods. It's over 1 s⁻¹ on both by all 3 methods."}, "run_times": {"about": "Measured hours of all the calculations that this pair draws on, most of which other records share. A card is a GPU.", "programs": ["dft", "dft", "PET-MAD-S 1.6.0", "PET-OMat-S 1.0.0", "dft-python", "simple-dftd3 1.7"], "r²SCAN+rVV10": {"core_hours": 1832.41, "card_hours": 0.23}, "rev-vdW-DF2": {"core_hours": 62.84}, "optB88-vdW": {"core_hours": 59.13}, "HSE06-D3(BJ)": {"core_hours": 10.38, "card_hours": 0.03}, "ωB97M-V": {"core_hours": 27.28, "card_hours": 0.06}, "searches, and other runs": {"core_hours": 861.81, "card_hours": 0.08}}}